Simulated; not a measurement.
{"material": "amorphous SiO₂/largely crystalline HfO₂ with an oxide layer of 75% Lu and 25% Gd", "family": "dipole layers between amorphous silica and largely crystalline hafnia", "design": {"dopant": "Lu", "codopant": "Gd", "share": 25}, "added_cations_1e14_per_cm2": {"Gd": 1.81, "Lu": 5.44}, "method": "Learned potentials made this structure. NEP89 quenched the two films, and PET-MAD relaxed them, and then, with every mass set to 25 u, melted the middle of the stack at 5000 K, held it at 3200 K for 4.5 ps, cooled it to 1400 K in 9 ps and then to 100 K, and relaxed it. r²SCAN in VASP at 420 eV (PAW, Γ point, dipole correction) then relaxed it for up to 12 steps, towards 0.12 eV/Å. Atoms tagged 0 stayed where the potentials put them, and those tagged 2 moved as one body. A threshold shift is the vacuum step of a blank, which is the same stack with a layer of HfO₂, less this stack's. The learned potential is poor for open 4f shells, so it melted Y in place of Gd, and only the DFT relaxation tells the two apart. There Gd is trivalent, with its 4f electrons held in the core, so their levels are left out of the gap. Our DFT code has no PAW file of Eu, Gd or Yb with 4f in the core, so VASP calculated these cells. The undoped ones are our DFT code's.", "check_against_measurements": "This method missed its check: for six elements, differences between mean shifts were 0.32 V off, where 0.25 was allowed and predicting no change gives 0.44. That supports a large change's direction, and not its size. The other quantities are unchecked. Measured with Gd alone, in other stacks: about −0.35 V from a cap of unknown dose, though +0.11 V without the gate's silicon overlayer (Caraveo-Frescas et al., Applied Physics Letters, 2012). No measured shift was compared for Lu.", "limits": "There is no silicon channel, gate metal or fixed charge, and the layer was put at the interface by hand. The potentials have no explicit long-range electrostatics. PET-MAD's energies favour large dipoles more than r²SCAN's do, so it probably exaggerates differences between layers. The slab's free faces can set its gap. The melt's height is fixed by an assumed volume for each oxide, which the added thickness mostly repeats.", "note": "This is one small glass. Its step scatters from glass to glass by 0.6 to 1.2 V, depending on the layer, so only the mean of many is a prediction. A state's shares are of its weight inside VASP's PAW spheres, and another division would give other shares.", "zero_of_the_shifts": "The blank only adds HfO₂ to HfO₂, which should shift nothing, yet its vacuum step lies 0.26 ± 0.05 V from that of the stack with no layer, for an unknown cause. So the zero of these shifts is unsure by about that much, and those from the blank were mostly more negative than the measured ones.", "threshold_shift_of_all_cells_V": {"mean": -0.373, "standard_error": 0.072, "cells": 128, "mean_from_the_stack_with_no_layer": -0.108}, "r2SCAN": {"vacuum_step_hafnia_less_silica_eV": -0.975, "slab_gap_eV": 4.04, "highest_filled_state_shares": {"O": 0.86, "Si": 0.0, "Hf": 0.0, "Lu": 0.07, "Gd": 0.07}, "lowest_empty_state_shares": {"O": 0.23, "Si": 0.01, "Hf": 0.21, "Lu": 0.5, "Gd": 0.05}, "threshold_shift_V": 0.241, "largest_force_left_eV_per_angstrom": 0.532, "dopants": {"Gd": {"effective_coordination_number": 3.83, "oxygen_bond_angstrom": 2.192, "share_of_its_oxygens_on_Si": 0.67, "share_of_its_oxygens_on_Hf": 0.11}, "Lu": {"effective_coordination_number": 5.11, "oxygen_bond_angstrom": 2.183, "share_of_its_oxygens_on_Si": 0.59, "share_of_its_oxygens_on_Hf": 0.32}}, "Si_O_Si_bridges": 40, "oxygens_on_one_Si": 16, "O_O_bonds": 0}, "structure_from_the_learned_potentials": {"cell_angstrom": [10.5, 10.5, 29.0], "elements": "O O Si O O O O O O O Si O O O Si Si O O Si Si O O Si Si O O Si O Si Si O Si Si Si Si Si O Si Si O Si O Si O O O O O Si O O O O O O Si O O O O O O O Si O O Si O O O O O O Hf Hf Hf O O O Hf O O O O O Hf O O O Hf Hf Hf O O O Hf O O O O O Hf O O O O O O O Hf O O O O Hf O Hf O O Hf Hf O O O Hf O O O O O Hf O Hf Hf Hf Hf O Hf O O O Hf O Hf O O Lu Lu Lu Lu Gd O O O O Lu O Lu Gd O O O O O", "tags": "10100010110100101111011010000011100011111111101011110000100000100001011122112221211122111112122221211212212122121111121221112222222111121112222111111111111111111111", "positions_angstrom": [[8.687, 9.059, 9.964], [10.096, 2.97, 6.05], [1.38, 9.213, 11.093], [10.276, 7.886, 8.174], [8.275, 9.634, 7.53], [0.673, 5.413, 7.292], [8.545, 5.442, 10.018], [6.567, 9.819, 5.385], [0.916, 6.038, 9.65], [2.868, 9.587, 11.725], [7.968, 6.648, 6.399], [7.463, 9.128, 18.132], [10.433, 0.871, 7.595], [6.603, 4.826, 8.391], [6.145, 7.716, 11.853], [10.237, 1.318, 6.04], [6.252, 0.692, 14.958], [6.565, 2.967, 12.901], [6.763, 3.108, 11.313], [0.872, 6.161, 11.269], [8.426, 7.992, 5.544], [4.079, 0.412, 9.956], [7.351, 4.967, 16.037], [3.906, 7.888, 7.949], [1.997, 5.364, 12.134], [9.047, 0.356, 5.416], [1.273, 0.52, 8.426], [5.052, 3.951, 6.57], [8.095, 9.594, 5.917], [8.754, 8.41, 8.482], [6.223, 4.632, 11.018], [4.104, 9.496, 10.647], [4.399, 1.983, 10.141], [2.573, 0.771, 5.886], [4.541, 2.48, 7.021], [5.128, 10.182, 6.05], [1.64, 7.633, 11.359], [0.609, 2.014, 10.72], [9.198, 10.21, 11.055], [10.482, 9.514, 11.829], [6.935, 5.586, 9.844], [5.448, 9.233, 11.552], [2.738, 4.901, 15.416], [3.71, 2.899, 11.214], [10.011, 6.195, 12.084], [2.347, 10.496, 7.322], [5.965, 1.854, 10.672], [4.578, 6.407, 7.8], [9.281, 3.995, 9.979], [0.142, 3.609, 10.768], [6.422, 7.037, 10.354], [8.202, 3.004, 10.652], [7.896, 7.128, 7.968], [5.435, 1.147, 6.732], [3.135, 2.264, 6.224], [9.962, 4.317, 7.013], [8.11, 0.146, 12.102], [4.354, 2.448, 8.627], [2.32, 7.533, 7.711], [6.473, 6.124, 6.042], [8.878, 5.3, 6.289], [1.109, 0.936, 5.205], [4.019, 8.374, 9.496], [0.96, 6.769, 8.186], [9.624, 3.639, 8.459], [4.681, 8.892, 6.936], [5.628, 5.337, 7.193], [1.58, 1.807, 9.383], [3.78, 10.468, 5.126], [9.864, 1.016, 10.336], [1.249, 1.741, 12.139], [1.307, 9.761, 9.55], [5.774, 5.567, 21.863], [7.029, 2.065, 23.444], [8.746, 3.591, 18.331], [6.041, 2.026, 19.715], [8.498, 5.569, 22.05], [5.775, 2.066, 21.862], [5.737, 0.316, 23.819], [3.351, 7.268, 18.687], [5.736, 7.322, 23.819], [0.938, 7.915, 14.168], [5.989, 4.121, 15.633], [9.87, 7.385, 20.079], [0.482, 3.818, 23.811], [9.614, 7.317, 22.337], [4.664, 7.318, 20.262], [10.011, 9.142, 18.08], [4.702, 2.081, 18.194], [3.424, 0.236, 18.391], [8.606, 0.253, 18.61], [7.031, 9.064, 23.444], [4.672, 0.36, 20.15], [3.25, 2.068, 22.059], [5.778, 9.062, 21.861], [9.612, 3.817, 22.336], [0.483, 0.317, 23.812], [7.438, 1.873, 18.149], [8.499, 9.066, 22.051], [4.668, 3.777, 20.217], [9.699, 5.502, 18.363], [4.362, 7.32, 22.349], [1.882, 3.823, 20.063], [8.179, 7.315, 23.867], [2.924, 3.817, 23.871], [2.064, 5.624, 18.281], [5.736, 3.82, 23.819], [2.101, 8.796, 17.964], [8.177, 3.817, 23.863], [1.774, 9.066, 23.444], [9.889, 3.702, 20.168], [0.482, 7.317, 23.812], [2.122, 2.197, 18.15], [1.926, 7.344, 20.108], [6.021, 5.583, 19.721], [3.325, 3.865, 16.54], [0.797, 2.051, 19.743], [0.525, 5.561, 21.855], [7.213, 5.93, 17.38], [1.776, 5.565, 23.443], [7.031, 5.567, 23.444], [1.902, 0.244, 19.778], [7.155, 3.915, 19.594], [7.188, 0.269, 20.069], [9.612, 0.318, 22.338], [3.247, 9.07, 22.058], [2.923, 0.318, 23.874], [3.248, 5.569, 22.057], [0.522, 2.065, 21.857], [8.178, 0.316, 23.866], [4.363, 0.318, 22.35], [9.888, 0.283, 20.204], [8.647, 7.341, 18.108], [0.752, 9.015, 19.706], [6.073, 9.025, 19.715], [4.364, 3.82, 22.347], [8.525, 3.918, 16.389], [3.321, 3.892, 18.638], [4.586, 5.605, 18.335], [0.524, 9.062, 21.856], [8.495, 2.066, 22.05], [1.776, 2.067, 23.443], [2.922, 7.317, 23.872], [0.654, 5.57, 19.763], [3.514, 2.235, 14.397], [7.171, 7.212, 19.716], [5.82, 4.956, 13.598], [0.94, 7.921, 16.235], [2.748, 6.988, 13.335], [5.092, 2.055, 15.898], [6.282, 0.62, 12.961], [4.979, 6.899, 12.664], [7.449, 7.909, 12.724], [3.728, 5.045, 14.095], [4.598, 8.997, 18.326], [2.483, 3.307, 12.848], [1.457, 4.043, 14.874], [2.004, 2.159, 15.941], [9.213, 7.19, 13.807], [9.983, 1.933, 18.156], [3.329, 0.59, 16.452], [7.569, 5.768, 14.607], [9.44, 7.341, 16.177], [2.531, 6.483, 15.743]]}, "structure_after_r2SCAN": {"cell_angstrom": [10.5, 10.5, 29.0], "elements": "O O Si O O O O O O O Si O O O Si Si O O Si Si O O Si Si O O Si O Si Si O Si Si Si Si Si O Si Si O Si O Si O O O O O Si O O O O O O Si O O O O O O O Si O O Si O O O O O O Hf Hf Hf O O O Hf O O O O O Hf O O O Hf Hf Hf O O O Hf O O O O O Hf O O O O O O O Hf O O O O Hf O Hf O O Hf Hf O O O Hf O O O O O Hf O Hf Hf Hf Hf O Hf O O O Hf O Hf O O Lu Lu Lu Lu Gd O O O O Lu O Lu Gd O O O O O", "tags": "10100010110100101111011010000011100011111111101011110000100000100001011122112221211122111112122221211212212122121111121221112222222111121112222111111111111111111111", "positions_angstrom": [[8.72, 9.051, 9.961], [10.096, 2.97, 6.05], [1.479, 9.157, 11.058], [10.276, 7.886, 8.174], [8.275, 9.634, 7.53], [0.673, 5.413, 7.292], [8.654, 5.473, 9.972], [6.567, 9.819, 5.385], [1.005, 6.046, 9.644], [2.934, 9.7, 11.609], [7.968, 6.648, 6.399], [7.95, 8.631, 17.915], [10.433, 0.871, 7.595], [6.603, 4.826, 8.391], [6.238, 7.588, 11.854], [10.237, 1.318, 6.04], [6.632, 0.445, 14.878], [6.646, 2.798, 12.816], [6.986, 3.032, 11.264], [1.115, 6.098, 11.258], [8.426, 7.992, 5.544], [4.474, 0.292, 9.866], [7.715, 4.618, 15.872], [3.906, 7.888, 7.949], [2.271, 5.246, 12.043], [9.047, 0.356, 5.416], [1.273, 0.52, 8.426], [5.052, 3.951, 6.57], [8.095, 9.594, 5.917], [8.754, 8.41, 8.482], [6.421, 4.567, 11.035], [4.206, 9.433, 10.622], [4.728, 1.867, 10.05], [2.573, 0.771, 5.886], [4.541, 2.48, 7.021], [5.128, 10.182, 6.05], [1.865, 7.589, 11.381], [0.726, 2.005, 10.716], [9.281, 10.159, 11.064], [10.559, 9.386, 11.808], [7.032, 5.551, 9.822], [5.471, 9.062, 11.606], [3.08, 4.528, 15.346], [4.093, 2.615, 11.284], [10.265, 6.075, 12.093], [2.347, 10.496, 7.322], [6.353, 1.872, 10.329], [4.578, 6.407, 7.8], [9.467, 4.057, 10.004], [0.391, 3.633, 10.658], [6.457, 6.977, 10.33], [8.528, 3.089, 10.888], [7.896, 7.128, 7.968], [5.435, 1.147, 6.732], [3.135, 2.264, 6.224], [9.962, 4.317, 7.013], [8.167, 0.061, 12.095], [4.354, 2.448, 8.627], [2.32, 7.533, 7.711], [6.473, 6.124, 6.042], [8.878, 5.3, 6.289], [1.109, 0.936, 5.205], [4.04, 8.303, 9.505], [0.96, 6.769, 8.186], [9.624, 3.639, 8.459], [4.681, 8.892, 6.936], [5.628, 5.337, 7.193], [1.674, 1.769, 9.374], [3.78, 10.468, 5.126], [9.977, 0.985, 10.397], [1.401, 1.74, 12.122], [1.319, 9.719, 9.52], [6.279, 5.052, 21.574], [7.534, 1.55, 23.156], [9.206, 3.088, 18.059], [6.525, 1.54, 19.453], [9.002, 5.054, 21.761], [6.28, 1.55, 21.574], [6.242, -0.199, 23.53], [3.825, 6.771, 18.423], [6.24, 6.807, 23.53], [1.29, 7.728, 14.177], [6.318, 3.841, 15.49], [10.356, 6.891, 19.81], [0.987, 3.302, 23.522], [10.118, 6.802, 22.049], [5.138, 6.824, 19.972], [10.512, 8.66, 17.837], [5.165, 1.627, 17.958], [3.895, -0.296, 18.117], [9.074, -0.24, 18.36], [7.536, 8.549, 23.156], [5.16, -0.153, 19.851], [3.754, 1.553, 21.77], [6.282, 8.547, 21.572], [10.116, 3.302, 22.048], [0.988, -0.198, 23.523], [7.916, 1.382, 17.919], [9.004, 8.551, 21.762], [5.172, 3.279, 19.957], [10.165, 4.997, 18.114], [4.866, 6.805, 22.06], [2.354, 3.312, 19.836], [8.683, 6.8, 23.579], [3.428, 3.302, 23.582], [2.537, 5.1, 18.06], [6.24, 3.304, 23.531], [2.603, 8.358, 17.739], [8.681, 3.302, 23.574], [2.279, 8.551, 23.155], [10.366, 3.184, 19.879], [0.986, 6.802, 23.523], [2.579, 1.734, 17.896], [2.4, 6.851, 19.817], [6.506, 5.101, 19.431], [3.757, 3.431, 16.353], [1.265, 1.554, 19.464], [1.03, 5.046, 21.566], [7.607, 5.497, 17.278], [2.28, 5.05, 23.154], [7.535, 5.052, 23.155], [2.39, -0.237, 19.507], [7.63, 3.425, 19.316], [7.667, -0.222, 19.813], [10.117, -0.197, 22.05], [3.752, 8.555, 21.77], [3.428, -0.197, 23.585], [3.752, 5.054, 21.768], [1.027, 1.55, 21.568], [8.683, -0.199, 23.577], [4.868, -0.197, 22.061], [10.38, -0.216, 19.931], [9.094, 6.85, 17.973], [1.255, 8.538, 19.456], [6.542, 8.543, 19.449], [4.868, 3.304, 22.058], [8.864, 3.521, 16.16], [3.783, 3.397, 18.44], [5.032, 5.104, 18.095], [1.029, 8.547, 21.568], [9.0, 1.551, 21.761], [2.281, 1.552, 23.154], [3.426, 6.802, 23.583], [1.128, 5.055, 19.495], [3.934, 1.907, 14.188], [7.64, 6.744, 19.538], [6.076, 4.768, 13.516], [1.251, 7.476, 16.191], [3.024, 6.739, 13.352], [5.483, 1.803, 15.774], [6.278, 0.501, 12.9], [5.143, 6.717, 12.705], [7.575, 7.748, 12.675], [4.001, 4.739, 13.983], [5.089, 8.487, 18.033], [2.793, 3.128, 12.777], [1.811, 3.653, 14.823], [2.434, 1.696, 15.714], [9.378, 7.087, 13.771], [10.448, 1.433, 17.871], [3.773, 0.174, 16.212], [7.852, 5.506, 14.487], [9.764, 6.916, 16.043], [2.888, 6.12, 15.668]]}, "run_times": ["melt and quench of 2 cells with the learned potential PET-MAD, 64 runs (164 atoms): 4,223 to 5,994 s each on 4 vCPUs (AMD EPYC).", "r²SCAN relaxation in VASP, 128 runs (164 atoms): 2,207 to 19,687 s each on 16 vCPUs (AMD EPYC, Intel Xeon).", "HSE06 single point in VASP, 4 runs (164 atoms): 1,446 to 2,193 s each on 16 vCPUs (AMD EPYC)."]}